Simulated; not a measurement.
{"film": "amorphous Ga₂O₃", "defect": "one added H", "method": "Plane-wave PAW DFT in VASP 6.6.1, with the potentials In_d, Ga_d_GW, Zn, O and H, at 450 eV, in a periodic amorphous cell of about 72 metal atoms, made self-consistent at the one k-point (¼, ¼, ¼). Each run begins with a rough one in PBEsol, which in a charged cell gives a BRMIX warning, as it starts from neutral atoms. Every run is a single point at a structure that r²SCAN relaxed in our DFT code, in a cell that a learned potential had quenched. A defect's structure is a minimum from a search about one site. It needn't be the lowest there, nor its charge the stable one. The cell has one defect for about 100 O, and a uniform background cancels any charge. Its O are matched to the perfect film's by the least movement, which also names any vacant site, and a distance from the defect is from the nearest of that site and its H. r²SCAN and LAK are meta-GGAs, and HSE06 is a screened hybrid. A shift is a core electron's binding energy, as XPS sees it, less its element's mean in the perfect cell. An initial-state shift has no hole, and is that of the depth of r²SCAN's 1s level, for the metals too. A shift with the hole comes from the cost in total energy of taking an electron from one atom's O 1s, In 3d, Ga 2p or Zn 2p shell and out of the cell, while the valence electrons relax, without spin, and the atoms and the other core electrons are held. That cost less the 1s level's depth is set against its mean over eight O, or two atoms of that metal, drawn at random from the perfect cell, and the difference is added to the initial-state shift. A defect's cell is aligned with the perfect one on the levels of the half of the atoms that lie furthest from the defect. The atoms described are any hydroxyl's O, the nearest metal to any H on metal and, where electrons are trapped, the nearby metal or pair of metals whose spheres gain most s electrons in r²SCAN. Beside an H, those must also match the metals that hold the electrons in our DFT code. If that leaves no O or no metal, the most changed one is added, which is that within 4 Å whose 1s level the defect moves most, up or down. In, Ga and Zn count as bonded to O within 2.65, 2.35 and 2.5 Å, and to H within 2.45, 2.2 and 2.25, and H to O within 1.3.", "film's_making": "The film is modelled by 8 cubic, periodic and stoichiometric cells of 180 atoms, with no surface and no hydrogen of their own. A learned potential cooled each from a melt, at 10 K/ps from 1,900 to 700 K, at no pressure. r²SCAN relaxed the cells to zero pressure, though a cube keeps a shear stress of about 1 GPa, and aged them: it put a vacancy (neutral, and +2) or a proton at each O, or a hydride beside each metal atom, relaxed, undid that and relaxed again, and kept any form that was over 0.04 eV lower with no O–O or metal–metal bond. A wider search can still find lower ones. A sputtered or ALD film isn't made so, and its structure may differ.", "known_errors": "An initial-state shift can have the wrong sign beside a defect: in our first 450 or so defects, r²SCAN's hole added 0.4 to 1.0 eV at a hydroxyl, and took 0.3 to 1.0 eV from a metal with trapped electrons, 0.2 ± 0.1 from a hydride's metal and 0.1 ± 0.2 from an O beside a vacancy. Beside a charged defect that was alone, with no free carriers, the shifts would be roughly 0.2 eV higher for each positive charge and lower for each negative one, which can be 100% of them, and that isn't added. The few drawn atoms leave the zero of the shifts with a hole unsure by about 0.04 eV, or 8% of a shift of 0.5 eV. In five defects' cells, a cutoff of 600 eV or four k-points moved r²SCAN's shifts by at most 0.01 eV, or 2% of their mean size. Between gases, such shifts were within about 5% of those of PySCF with all electrons, though each metal had only two or three gases. No larger cell was tried, and no second code has repeated a film.", "lab_check": "Against hydroxyls' measured O 1s shifts in eight crystalline hydroxides and oxyhydroxides, r²SCAN's were 14% (0.16 eV) off on average, mostly too small, which passes our bar of 25%. LAK's and HSE06's were 12% off. In amorphous InGaZnO₄, ZnGa₂O₄ and ZnAl₂O₄, seven separations of O 1s from a metal's line, less the same in that metal's own oxide, were 92% (0.23 eV) off in r²SCAN, which misses that bar, though the sources themselves scatter by 0.1 to 0.3 eV. The shifts of metal–metal bonds in GaSe and InSe had the right sign and were 33% too small, but are too few for a test. No shift at a vacancy or a hydride was checked.", "series": "XPS shifts: added H atoms in amorphous Ga₂O₃", "cell": {"name": "cell 7, site 179", "atoms_with_no_defect": "Ga72 O108", "side_Å": 12.8, "film's_density_g/cm³": 5.26}, "charge": "+1", "hydrogen_is": "a hydroxyl", "atoms_within_4_Å_of_the_defect_or_described_below,_by_their_numbers_in_this_cell,_xyz_in_Å": "H 180: 0.00 0.00 0.00; O 99: -0.62 -0.30 0.75; O 90: 0.74 0.13 -1.32; Ga 59: 0.81 -1.71 -1.36; Ga 65: -2.23 -0.73 -0.05; Ga 36: -0.41 0.80 2.33; Ga 48: -0.62 1.05 -2.20; O 179: -1.89 -0.25 -1.83; O 156: 1.43 0.83 2.25; O 95: -0.60 -2.72 -0.60; O 96: -1.18 2.30 1.52; O 176: 1.63 2.55 0.02; Ga 71: 2.72 1.00 0.97; O 130: -0.86 2.69 -1.31; O 101: 1.82 -2.54 -0.05; Ga 47: -0.06 3.29 0.32; O 157: -1.20 -0.78 3.15; O 115: 3.31 0.62 -0.82; O 169: -3.43 0.42 0.71; Ga 27: 2.48 2.09 -1.60; Ga 58: 0.35 -3.71 0.69; O 152: -3.16 -2.25 -0.51; Ga 55: 0.19 -1.97 3.47", "atoms": [{"line": "O 1s of atom 99", "is": "a hydroxyl's O", "neighbours_(and_how_many_O_each_metal_has)": "Ga at 1.85 Å (4 O), Ga at 1.93 Å (5 O); H at 1.021 Å", "from_the_defect_Å": 1.02, "in_the_perfect_film": "Ga at 1.81 Å (4 O), Ga at 1.84 Å (4 O), Ga at 2.16 Å (5 O)", "moved_from_there_Å": 0.42, "initial-state_shift_in_r²SCAN_eV": 0.31, "of_which_the_change_from_the_perfect_film_eV": 0.83, "shift_with_the_hole_eV": {"r²SCAN": 0.77, "LAK": 0.85, "HSE06": 0.77}}, {"line": "Ga 2p of atom 27", "is": "the most changed metal within 4 Å", "neighbours": "O at 1.85, 1.86, 1.89 and 1.92 Å; nearest metal Ga at 2.80 Å", "from_the_defect_Å": 3.62, "in_the_perfect_film": "O at 1.89, 1.90, 1.93, 2.01 and 2.07 Å; nearest metal Ga at 2.82 Å", "moved_from_there_Å": 0.32, "initial-state_shift_in_r²SCAN_eV": 0.19, "of_which_the_change_from_the_perfect_film_eV": 0.3, "shift_with_the_hole_eV": {"r²SCAN": 0.15, "LAK": 0.16, "HSE06": 0.15}}], "other_atoms_within_4_Å": {"columns": "the atom (and its neighbours), its distance from the defect in Å, its initial-state shift in r²SCAN, and the change in that from the perfect film, in eV", "rows": ["O 90 (Ga2, was Ga3) 1.52 -0.41 0.26", "Ga 59 (4 O, was 5 O) 2.33 -0.14 -0.01", "Ga 65 (4 O) 2.35 0.02 0.27", "Ga 36 (5 O, was 4 O) 2.49 0.19 0.04", "Ga 48 (4 O) 2.52 0.13 0.13", "O 179 (Ga3) 2.64 0.12 -0.07", "O 156 (Ga3) 2.79 -0.11 -0.15", "O 95 (Ga3) 2.85 -0.51 0.44", "O 96 (Ga3) 2.99 0.40 -0.05", "O 176 (Ga3, was Ga4) 3.03 0.01 0.17", "Ga 71 (5 O) 3.06 -0.20 0.03", "O 130 (Ga3) 3.11 0.43 0.06", "O 101 (Ga3) 3.12 -0.47 0.13", "Ga 47 (4 O) 3.31 0.49 0.05", "O 157 (Ga3) 3.46 0.72 -0.07", "O 115 (Ga3) 3.46 -0.30 0.18", "O 169 (Ga3) 3.53 -0.04 0.06", "Ga 58 (5 O) 3.79 -0.50 0.08", "O 152 (Ga3) 3.91 -0.09 0.04", "Ga 55 (4 O) 4.00 0.03 0.05"]}, "initial-state_shifts_in_r²SCAN_of_the_cell's_107_O_other_than_a_hydroxyl's": {"mean_change_from_the_perfect_film_of_the_12_within_4_Å_eV": 0.08, "greatest_eV": {"here": 0.89, "at_the_same_sites_in_the_perfect_film": 0.9}, "number_over_+0.8_eV": {"here": 3, "at_the_same_sites_in_the_perfect_film": 2}}, "rough_addition_to_the_shifts_beside_the_defect_if_it_were_alone,_with_no_background_or_free_carriers,_as_a_point_charge_in_the_film's_calculated_static_permittivity_eV": 0.23, "mean_seconds_for_one_hole_on_16_vCPUs,_with_the_last_two_starting_from_r²SCAN's_orbitals": {"the start in PBEsol": 296, "r²SCAN": 410, "LAK": 391, "HSE06": 3024}, "run_times": ["r²SCAN ground state, with core levels and field gradients, in VASP, 2 runs (180 to 181 atoms): 446 to 1,113 s each on 16 vCPUs (AMD EPYC, Intel Xeon).", "single points with a core hole in r²SCAN, then LAK, then HSE06, in VASP, 2 runs (181 atoms): 3,830 to 4,413 s each on 16 vCPUs (AMD EPYC, Intel Xeon).", "LAK ground state, with core levels and field gradients, in VASP (181 atoms): 594 s on 16 vCPUs (Intel Xeon).", "HSE06 ground state, with core levels and field gradients, in VASP (181 atoms): 3,547 s on 16 vCPUs (Intel Xeon)."]}